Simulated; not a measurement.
{"formula": "Ca2Rh3GaSi4", "space_group": "P-4m2", "property": "band gap", "method": {"name": "HSE06, without phonons or spin–orbit coupling", "program": "dft", "known_error": "In our tests HSE06 closed several narrow gaps, of up to 0.3 eV, and an optical one of 0.75 eV. A zero can also be false where the real crystal has a lower symmetry."}, "values": {"band_gap_eV": 0.0}, "structure": {"cell": {"a": 4.057, "c": 10.282}, "sites": [["Ca", "2g", 0, 0.5, 0.2537], ["Rh", "1a", 0, 0, 0], ["Rh", "2g", 0, 0.5, 0.6236], ["Ga", "1b", 0.5, 0.5, 0], ["Si", "1c", 0.5, 0.5, 0.5], ["Si", "1d", 0, 0, 0.5], ["Si", "2g", 0, 0.5, 0.8587]], "relaxed_in": "r²SCAN", "starting_structure": "a calculated one from the Alexandria database"}, "ground_state": {"method": "r²SCAN", "program": "dft", "energy_above_hull_meV_per_atom": 108, "band_gap_eV": 0.0, "magnetic_order": "none"}, "run_times": {"this_property": ["HSE06 single point with band energies (10 atoms, 147 k-points, bands at 10 k-points): 28 s on 16 vCPUs (AMD EPYC)."]}}